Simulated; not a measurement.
{"formula": "NiRhPtGa", "space_group": "I-4m2", "property": "relaxed structure and formation energy", "method": {"name": "r²SCAN", "program": "our DFT code", "known_error": "On magnetic metals in our tests, it missed measured formation enthalpies by 0.08 eV per atom and volumes by 2% on average. Its competing phases and elements may have used any of our builds. Put on one zero, their energies agreed within 0.13 meV per atom in nine of ten, but about one magnetic run in fifty ended in another state."}, "notes": ["A learned potential took the relaxation's first steps, and DFT finished it. No distortion of lower symmetry was looked for, except any that an order of spins or orbitals brings, so the crystal may be unstable against one.", "The values with spin–orbit coupling rest on a further run, with no atom moved and the spins started along c. All the others leave it out. In our tests on six compounds, our DFT code and VASP differed by 0.01 eV per atom on average in the coupling's effect on the formation energy.", "The hull is built from a list of measured and predicted phases of these elements, in the same method. Most of those were relaxed by a learned potential and then loosely by DFT, which in a few left the potential's cell as it was.", "In our tests the cohesive energies of 22 transition metals missed by 0.4 eV per atom on average, and a compound carries its elements' errors in proportion.", "The states at the Fermi level are averaged over about 0.1 eV.", "Our list of phases has no other structure of this formula, so none was compared.", "r²SCAN can give a metal moments that are too large, or that the real one lacks, and can choose the wrong order."], "values": {"formation_energy_eV_per_atom": -0.434, "energy_above_hull_meV_per_atom": 14, "cohesive_energy_eV_per_atom": 5.09, "band_gap_eV": 0.0, "states_at_fermi_level_per_eV_per_atom": 0.61, "unenhanced_sommerfeld_coefficient_mJ_per_K2_per_mol_of_atoms": 1.44, "density_g_per_cm3": 13.22, "volume_Å3_per_atom": 13.39, "magnetic_order": "ferromagnetic", "kind_of_order_is_decided_in_this_method": true, "net_moment_μB_per_formula_unit": 1.48, "formation_energy_with_spin_orbit_eV_per_atom": -0.423, "band_gap_with_spin_orbit_eV": 0.0, "states_at_fermi_level_with_spin_orbit_per_eV_per_atom": 0.61, "dimensions_of_bonding": 3, "is_polar": false, "nearest_neighbours_Å": {"Ni–Pt": 2.61, "Ni–Rh": 2.61, "Rh–Ga": 2.61}, "neighbours": {"Ni": "4 Rh at 2.61 Å, 4 Pt at 2.61 Å and 4 Ga at 2.80 Å [cuboctahedron]", "Rh": "4 Ni at 2.61 Å, 4 Ga at 2.61 Å and 4 Pt at 2.80 Å [cuboctahedron]", "Pt": "4 Ni at 2.61 Å, 4 Ga at 2.61 Å and 4 Rh at 2.80 Å [cuboctahedron]", "Ga": "4 Rh at 2.61 Å, 4 Pt at 2.61 Å and 4 Ni at 2.80 Å [cuboctahedron]"}, "shortest_distances_of_other_pairs_Å": {"Ni–Ni": 3.97, "Rh–Rh": 3.97, "Pt–Pt": 3.97, "Ga–Ga": 3.97}, "lowest_mixture_of_other_formulas": [{"formula": "NiRh3Ga2", "space_group": "P-3m1", "share_of_atoms": 0.5, "formation_energy_eV_per_atom": -0.539, "structure_is_by_analogy": true}, {"formula": "Pt2NiGa", "space_group": "P4/mmm", "share_of_atoms": 0.333, "formation_energy_eV_per_atom": -0.468, "structure_is_from": "OQMD"}, {"formula": "NiPt", "space_group": "P4/mmm", "share_of_atoms": 0.167, "formation_energy_eV_per_atom": -0.132, "structure_is_from": "the Materials Project"}], "energy_above_that_mixture_meV_per_atom": 14}, "structure": {"cell": {"a": 3.966, "c": 6.809}, "sites": [["Ni", "2a", 0, 0, 0], ["Rh", "2c", 0, 0.5, 0.25], ["Pt", "2d", 0, 0.5, 0.75], ["Ga", "2b", 0, 0, 0.5]], "relaxed_in": "r²SCAN", "before_relaxation": {"source": "a calculated one from the Alexandria database", "space_group": "F-43m", "cell": {"a": 6.04}, "sites": [["Ni", "4a", 0, 0, 0], ["Rh", "4c", 0.25, 0.25, 0.25], ["Pt", "4d", 0.75, 0.75, 0.75], ["Ga", "4b", 0.5, 0.5, 0.5]]}}, "notes_on_the_results": {"notes": ["The crystal's relaxation began in space group F-43m with 4 atoms in the primitive cell, and didn't keep that symmetry.", "The formation energy is relative to ferromagnetic fcc Ni, fcc Rh, fcc Pt and α-Ga."]}, "run_times": {"relaxation_and_ground_state": ["The learned potential PET-OMat, first guess at the structure, which DFT may not use (4 atoms): 12 s on 4 vCPUs (AMD EPYC).", "Our DFT code, r²SCAN single point, 9 runs: from 4 s (4 atoms, 9×9×9 k-mesh, light settings) to 51 s (16 atoms, 216 k-points, spin-polarised, light settings) on 4 vCPUs (AMD EPYC), summing to 2.7 min.", "Our DFT code, r²SCAN single point, 3 runs (spin-polarised): from 24 s (8 atoms, 2,048 k-points) to 43 s (16 atoms, 1,024 k-points) on 16 vCPUs (AMD EPYC), summing to 1.7 min.", "Our DFT code, r²SCAN relaxation (4 atoms, 9×9×9 k-mesh, spin-polarised, 4 steps): 10 s on 4 vCPUs (AMD EPYC).", "Our DFT code, r²SCAN relaxation, 5 runs (spin-polarised): from 12 s (4 atoms, 16×16×16 k-mesh, 4 steps) to 50 s (16 atoms, 1,024 k-points, 4 steps) on 16 vCPUs (AMD EPYC), summing to 2.6 min.", "Our DFT code, r²SCAN single point with band energies (4 atoms, 3,888 k-points, bands at 336 k-points, spin-polarised): 15 s on 16 vCPUs (AMD EPYC).", "Our DFT code, r²SCAN single point with density of states (4 atoms, 15×15×15 k-mesh, spin-polarised): 21 s on 16 vCPUs (AMD EPYC).", "Our DFT code, r²SCAN+SOC single point with density of states (4 atoms, 15×15×15 k-mesh): 37 s on 16 vCPUs (AMD EPYC).", "Together these used 1.7 vCPU-hours."]}}